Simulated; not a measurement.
{"formula": "SnSO4", "space_group": "Pnma", "property": "Seebeck coefficient against doping and temperature", "of": {"carriers": "holes"}, "method": {"name": "Boltzmann equation at a constant relaxation time, on HSE06's bands with spin–orbit coupling, as our own script fitted them to its levels and r²SCAN's", "program": "The DFT code and BoltzTraP2 26.3.1", "known_error": "In our only tests with gaps over 1 eV in r²SCAN, on three oxides and TiCoSb, whose gaps reach 2.2 eV, it fell short of all 14 measured coefficients, typically by a third. Our checks add no k-points between the lines that a note describes, so a value can occasionally be off by several times what they show, above all where many bands cross near an edge, as in a supercell."}, "notes": ["Each mass is that of one parabolic band with as many holes and the same conductivity or Seebeck coefficient.", "The values without an axis are for grains of all orientations side by side.", "While one sign of carrier conducts, the coefficient depends on how the relaxation time changes with energy, and not on its length. The second set of values has scattering in proportion to the density of states, which in doped crystals missed measurements by more, nearly always falling short, and sometimes had the wrong sign.", "Doping only moves the Fermi level in the static crystal's bands, which is crude at 10²¹ per cm³. Phonon drag and polarons are left out, and whether the crystal can be so doped or so heated isn't calculated.", "The remaining notes are on the crystal's structure and ground state.", "The gap in r²SCAN+rVV10 is typically 20 to 30% too narrow, by our tests."], "caution": "Some of these results are doubtful; see the notes after them.", "structure": {"cell": {"a": 8.75, "b": 5.339, "c": 7.093}, "sites": [["Sn", "4c", 0.2153, 0.25, 0.2167], ["S", "4c", 0.0775, 0.25, 0.6767], ["O", "4c", 0.2014, 0.25, 0.5317], ["O", "4c", 0.4244, 0.25, 0.9036], ["O", "8d", 0.1002, 0.0229, 0.7963]], "relaxed_in": "r²SCAN+rVV10", "starting_structure": "a calculated one from the Materials Project"}, "values": {"net_doping_per_cm3": [1e+18, 1e+19, 1e+20, 1e+21], "seebeck_coefficient_microvolt_per_K": {"300 K": [635, 437, 244, 84], "600 K": [721, 523, 326, 142], "900 K": [766, 568, 370, 179]}, "seebeck_coefficient_with_scattering_by_density_of_states_microvolt_per_K": {"300 K": [584, 386, null, 43], "600 K": [669, 470, 274, 96], "900 K": [719, 520, 323, 137]}, "seebeck_coefficient_by_axis_microvolt_per_K": {"a": {"300 K": [null, null, 245, 82], "600 K": [718, 520, 323, 136], "900 K": [759, 560, 362, 169]}, "b": {"300 K": [null, null, null, null], "600 K": [null, null, 362, 177], "900 K": [805, 607, 409, 215]}, "c": {"300 K": [null, null, null, 63], "600 K": [699, 501, 304, 118], "900 K": [745, 546, 349, 159]}}, "conductivity_over_relaxation_time_1e18_per_ohm_m_s": {"300 K": [null, null, null, 15], "600 K": [0.015, 0.15, 1.4, 13], "900 K": [0.012, 0.12, 1.2, 11]}, "conductivity_over_relaxation_time_by_axis_1e18_per_ohm_m_s": {"a": {"300 K": [null, null, 2.9, 25], "600 K": [0.025, 0.25, 2.5, 22], "900 K": [0.02, 0.2, 2.0, 18]}, "b": {"300 K": [null, null, null, null], "600 K": [null, null, 0.84, 8.7], "900 K": [0.0084, 0.084, 0.84, 8.5]}, "c": {"300 K": [null, null, null, 10], "600 K": [0.011, 0.1, 1.0, 8.1], "900 K": [0.008, 0.08, 0.78, 6.6]}}, "fermi_level_below_the_valence_band_top_eV": {"300 K": [-0.13, -0.07, 0.0, 0.11], "600 K": [-0.31, -0.19, -0.07, 0.08], "900 K": [-0.52, -0.34, -0.16, 0.04]}, "conductivity_mass_in_electron_masses": {"300 K": [null, null, null, 1.9], "600 K": [1.9, 1.9, 2.0, 2.2], "900 K": [2.3, 2.3, 2.3, 2.6]}, "seebeck_mass_in_electron_masses": {"300 K": [3.0, 3.0, 3.0, 3.0], "600 K": [2.9, 2.9, 2.9, 2.8], "900 K": [2.8, 2.8, 2.7, 2.7]}, "highest_power_factor_over_relaxation_time_1e10_W_per_m_K2_s": {"300 K": null, "600 K": 26, "900 K": 35}, "doping_at_that_power_factor_per_cm3": {"300 K": null, "600 K": 7e+20, "900 K": 1e+21}, "seebeck_coefficient_at_that_power_factor_microvolt_per_K": {"300 K": null, "600 K": 167, "900 K": 179}, "gap_of_these_bands_eV": 5.23}, "ground_state": {"method": "r²SCAN+rVV10", "program": "dft", "energy_above_hull_meV_per_atom": 54, "magnetic_order": "none"}, "notes_on_the_results": {"notes": ["The bands are r²SCAN's, corrected by a fit to HSE06's own levels at 37 k-points. Near the edges the fit misses a point that is left out of it by about 2 meV, on average.", "The bands have a gap of 5.23 eV, against a gap of 4.47 eV in r²SCAN with spin–orbit coupling.", "Within 0.3 eV of their top, the valence bands have maxima at a point near k = (0, 0.31, 0) (2 valleys). Here k is in the reciprocal axes of the conventional cell. Valleys with a barrier of under 15 meV between them count as one. Where two bands cross, the interpolation can make the crossing look like a valley.", "The sums count the calculated bands' states within 1.2 eV of the band edges, with BoltzTraP2's limit on the Fermi function's argument (fd._FD_XMAX) set to 60. For the second set, our script finds the mean squared velocity at each energy in bins of 0.005 meV, on up to eight randomly shifted k-meshes.", "BoltzTraP2 interpolated the bands from 927 k-points that symmetry leaves distinct, and misses further points near the edges by about 1 meV. The crystal's lattice planes lie up to 8.8 Å apart, so each k-point near a band edge was put on a line of 12 across the zone, at right angles to those planes. As a check, the sums were repeated with lines of half as many, and with a Fourier series that is smoother from one line to the next, each time with other random shifts. That changes the given tables of Seebeck coefficients and conductivities by 5% or less, with a coefficient's size taken as at least 86 μV/K and at most 500. Any that it changes by over 5%, or doesn't give, is null, as is an axis's coefficient wherever its conductivity is. So is any mass or power factor that rests on one, or itself changes by over 10%, or whose best doping isn't settled.", "The highest power factor is sought among the dopings of 10¹⁷ to 10²¹ per cm³ that give the coefficient the carriers' own sign, and leave the Fermi level within 0.5 eV of the gap. At 900 K it is still rising at one of those limits.", "The remaining notes are on the crystal's structure and ground state.", "The crystal's relaxation began in space group P2_1/c with 24 atoms in the primitive cell, and ended within 0.03 Å of the higher symmetry of space group Pnma."]}, "run_times": {"this_property": ["r²SCAN single point (24 atoms, 36 k-points): 13 s on 4 vCPUs (AMD EPYC).", "r²SCAN single point (24 atoms, 120 k-points): 11 s on 16 vCPUs (AMD EPYC).", "r²SCAN single point with band energies, 2 runs (24 atoms, 36 k-points): 8 s (bands at 32 k-points) and 13 s (bands at 75 k-points) on 16 vCPUs (AMD EPYC).", "r²SCAN+SOC single point with band energies, 9 runs (24 atoms, 36 k-points): from 12 s (bands at 10 k-points) to 98 s (bands at 65 k-points) on 16 vCPUs, summing to 6.2 min.", "Gaussian-process model of a hybrid's correction to the bands, 3 runs: 2 to 3 s each on 4 vCPUs (AMD EPYC), summing to 8 s.", "HSE06+SOC single point with band energies, 3 runs (24 atoms, 12 k-points, light settings): from 1.9 min (bands at 9 k-points) to 2.6 min (bands at 12 k-points) on 32 vCPUs (Intel Xeon), summing to 6.4 min.", "r²SCAN+SOC single point with band energies, 8 runs (24 atoms, 36 k-points): from 54 s to 5.7 min (both of those: bands at 78 k-points) on 16 vCPUs (Intel Xeon), summing to 22 min.", "BoltzTraP2, band interpolation and Boltzmann transport, 3 runs (24 atoms, 10 bands): from 12 s (927 irreducible k-points) to 18 s (625 irreducible k-points) on 4 vCPUs (AMD EPYC), summing to 48 s.", "BoltzTraP2, band interpolation and search for valleys (24 atoms, 10 bands, 310 irreducible k-points): 4 s on 4 vCPUs (AMD EPYC).", "Together these used 11 vCPU-hours."]}}